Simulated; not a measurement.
{"formula": "Y3NiPd2", "space_group": "P4/mmm", "property": "orbital make-up of the electronic states", "method": {"name": "r²SCAN, with Löwdin's projections of the states", "program": "our DFT code", "known_error": "In our tests on 61 crystals, our DFT code and VASP agreed within 0.05 eV on a centre and 1 point on a share nine times in ten, but another choice of orbitals often changes a share by 10 to 60% of itself, and typically moves a centre by 0.1 eV, or by 0.3 for an early metal's d and 0.7 for a metal's p."}, "notes": ["Our DFT code projects the states on free atoms' orbitals, made orthogonal by Löwdin's method, and our own script averages over energy, so counts and shares are approximate.", "A shell's centre is the mean energy of the middle 80% of its filled states, over all its element's atoms, and its marks are the means around their 10% and 90% points. Its count includes its share of the bonds, so a formally empty shell has one too.", "Energies are from the Fermi level, and states are counted down to −12 eV, or −17 for Y 4d. A shell may have gaps between its marks, so its centre is a mean and needn't be a level. Weight in a distant band can pull a mark far out, and the centre too.", "Densities of states are of both spins, and are converged to about 5%, except beside narrow peaks and in dips. Those at the Fermi level are averaged over about 0.1 eV, so beside a steep edge they take in its tail.", "The rest of the states lies in shells that aren't named, such as most elements' outer s, or in no orbital, as between the atoms. Most metals' empty p shells aren't projected on, so their neighbours' counts and shares take in part of that weight.", "The d shell of Y is wide enough to take in part of the neighbours' states, so its weight in the filled states and at the Fermi level can be too high."], "caution": "The crystal's structure or ground state is in some doubt; see the notes after the results.", "values": {"filled_shells": {"Y 4d": {"electrons_per_atom": 2.1, "centre_eV": -2.33, "lower_mark_eV": -4.2, "upper_mark_eV": -0.3}, "Ni 3d": {"electrons_per_atom": 8.9, "centre_eV": -1.73, "lower_mark_eV": -2.3, "upper_mark_eV": -1.0}, "Pd 4d": {"electrons_per_atom": 9.3, "centre_eV": -3.47, "lower_mark_eV": -4.2, "upper_mark_eV": -2.5}}, "states_at_the_fermi_level_per_eV_per_atom": 0.61, "mean_states_per_eV_per_atom_in_ranges_from_the_fermi_level": {"−1.5 to 0 eV": 0.6, "−0.3 to 0 eV": 0.6, "0 to 0.3 eV": 0.6, "0 to 1.5 eV": 0.94}, "shares_at_the_fermi_level_percent": {"Y 4d": 52, "Ni 3d": 14, "Pd 4d": 9, "the rest": 24}, "states_at_the_fermi_level_per_eV_per_atom_of_its_element": {"Y 4d": 0.64, "Ni 3d": 0.53, "Pd 4d": 0.17}}, "structure": {"cell": {"a": 3.45, "c": 10.414}, "sites": [["Y", "1a", 0, 0, 0], ["Y", "2g", 0, 0, 0.3412], ["Ni", "1d", 0.5, 0.5, 0.5], ["Pd", "2h", 0.5, 0.5, 0.1689]], "relaxed_in": "r²SCAN", "starting_structure": "a calculated one from the Alexandria database"}, "ground_state": {"method": "r²SCAN", "program": "our DFT code", "energy_above_hull_meV_per_atom": 46, "magnetic_order": "none"}, "notes_on_the_results": {"notes": ["Within 1.5 eV of the Fermi level the density of states, per eV and atom and averaged over about 0.1 eV, is highest (1.67) at +1.40 eV. Within 1.5 eV of the Fermi level it is lowest (0.41) at −0.95 eV.", "The remaining notes are on the crystal's structure and ground state.", "Another structure of this formula, one built by analogy with a form of Dy₃NiPd₂, in space group P2_1/m, lies 31 meV per atom below the crystal."]}, "run_times": {"this_property": ["Our DFT code, r²SCAN single point with density of states (6 atoms, 400 k-points, 2,527-point k-mesh for the density of states): 52 s on 4 vCPUs (Intel Xeon)."]}}